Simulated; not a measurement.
{"step": "Al(CH3)* → Al* + CH3*", "face": "θ-CuAl₂(101)", "about": "Part of a network of reactions for the thermal atomic layer deposition of CuAl2 on itself. The slab was cut from the crystal at rev-vdW-DF2's lattice (a = 6.044, c = 4.870 Å), and is 6.3 Å thick, with its lowest 42% of atoms held and Al and Cu outermost. In rev-vdW-DF2 its surface energy is 20% above that of the lowest face that was tried, (001), at chemical potentials midway between those of the film's equilibria with its two neighbouring solids. In rev-vdW-DF2's tests of this slab with Cl, CO and an adatom, a finer k-mesh than the energies' moved an energy of adsorption by up to 0.03 eV (2.5%), a wider cell (where the site was the same) by 0.01 eV (1.1%), and more held layers by 0.11 eV (10.4%), where the percentages are of those energies' mean size. By rev-vdW-DF2's static energies this ending would take up more Al even at the film's Al-poor limit, so a lone fragment here binds to a face that would probably be partly covered. The film is taken to be this form of the crystal, though it may grow in another, or be amorphous.", "method": "Plane-wave PAW DFT in our DFT code. rev-vdW-DF2 made the structures and vibrations, from starts that learned potentials proposed, and r²SCAN+rVV10, optB88-vdW and RPBE are single points on those structures. optB88-vdW is close kin to rev-vdW-DF2, so their agreement shows little, and RPBE has no dispersion, so it binds large fragments too weakly. A star marks what is adsorbed. Each fragment is alone in its cell on a clean face, where a film that grows is crowded and rough. Energies are electronic, with no zero-point energy unless they say so. The slab is Al48Cu24, with its lowest 30 atoms held, in a cell of 1.41 nm² by 22.5 Å, with a dipole correction. Its k-mesh is 2×2 shifted for structures and 3×3 shifted for energies, which are extrapolated from a Gaussian smearing of 0.2 eV. Each energy had a search for lower electronic states. rev-vdW-DF2's also tested for a magnet, and the other methods have spin only where it found one. Wavenumbers are with the slab held still, so by the reduced mass the stretch of a bond to one of its atoms is too low, by up to about half where that atom is much the lighter. Reactants and products are each at their lowest found, and apart, from runs that aren't among those timed here. Atoms count as bonded within 1.22 times the sum of their covalent radii plus 0.1 Å, and hollows of different stacking aren't told apart.", "search": "The learned potential PET-MAD began 18 scans and 40 guesses with the bonds half made, and refined the lowest, which it also tried at 24 other places. Another learned potential climbed from 32 copies of the lowest tops. DFT tried 3 of the lowest paths, and a lower one may exist. Moves between sites and conformers are taken to be faster than the step. One calculator jumped between all these structures, which is the likely cause of any warning on its trajectory's energy.", "known_errors": ["Against 15 barriers of small molecules on Ru, Rh, Ir and NiAl, derived from measurements (three are those of functionals that match molecular beams, one of them RPBE), the mean absolute error was 0.41 eV (46% of the mean size) in rev-vdW-DF2, 0.50 (55%) in r²SCAN+rVV10, 0.35 (39%) in optB88-vdW and 0.16 (18%) in RPBE. On average rev-vdW-DF2 put the 7 from the gas 0.56 eV (77%) too low, the 5 splittings on the surface 0.29 eV (31%) too low and the 3 recombinations 0.28 eV (22%) too high. In rev-vdW-DF2, 29 differences between them of over 0.2 eV (0.87 on average) were 58% off, and 86% had the right sign. So rev-vdW-DF2 missed our pass mark (0.2 eV and 25%, with differences under 50% off and 85% right in sign). RPBE met it. Trends between faces are barely tested. No measured case had a halogen, a precursor or a large ligand, or was on Mo or a silicide.", "In all 26 whole reactions that were checked against tabulated enthalpies (of metal halides, carbonyls and RuO₄), all four methods put the way from the gaseous precursor to the film too far uphill, by a mean 1.6 to 1.9 eV a molecule (47% to 57% of the mean size). Their spread doesn't show this error, and how it's shared among the steps is unknown.", "A random 162 steps were searched again on PET-MAD alone, about three times as hard and from another seed. In rev-vdW-DF2 its top was over 0.1 eV lower (about 14% of a typical barrier) in 24, and that much higher in 11. Only 10 of the lower ones were converged saddles that lead to the products, and those were at most 0.5 eV lower.", "As a test of the program alone, VASP made r²SCAN+rVV10 single points on the same structures for 1099 steps of smaller fragments without spin. Its barriers differed from our DFT code's by a mean 0.004 eV (0.6% of their mean size), and by at most 0.03."], "outcome": "The top is a saddle that was converged on DFT's forces, with a negative curvature along its mode. DFT relaxations from its two sides gave the structures before and after it. Those could stop at 0.05 eV/Å, so either may be a shelf and no true minimum.", "top_above_the_reactants_eV": {"rev-vdW-DF2": 0.76, "r²SCAN+rVV10": 0.9, "optB88-vdW": 0.76, "RPBE": 0.94, "range": "0.18 eV, 21% of their mean size (0.14 eV without RPBE)"}, "reaction_energy_eV": {"rev-vdW-DF2": 0.08, "r²SCAN+rVV10": -0.01, "optB88-vdW": 0.08, "RPBE": 0.22, "range": "0.23 eV, of values near zero (0.09 eV without RPBE)", "signs": "too near zero to tell"}, "rates": {"about": "By transition-state theory, at kT/h over the highest in free energy of the top and the two sides, with no tunnelling, diffusion or count of equivalent paths. Where two fragments meet, a constant is per site, and is to be multiplied by both coverages. The adsorbate's atoms vibrate harmonically on a rigid slab, with imaginary modes and those under 50 cm⁻¹ raised to that, which understates the entropy of what is loosely bound.", "°C": [200, 300, 400], "forward": {"rev-vdW-DF2_zero_point_change_to_the_top_eV": -0.02, "rev-vdW-DF2_prefactor_over_the_top_at_300_°C_per_s": "3.4e+11", "log10_rate_constant_per_s": {"rev-vdW-DF2": [3.6, 5.0, 6.0], "r²SCAN+rVV10": [2.2, 3.8, 5.0], "optB88-vdW": [3.7, 5.0, 6.0], "RPBE": [1.7, 3.4, 4.6], "range": [2.0, 1.6, 1.4], "range_without_RPBE": [1.5, 1.2, 1.0]}}, "backward": {"rev-vdW-DF2_zero_point_change_to_the_top_eV": -0.02, "rev-vdW-DF2_prefactor_over_the_top_at_300_°C_per_s": "1.4e+12", "log10_rate_constant_per_s": {"rev-vdW-DF2": [5.0, 6.3, 7.2], "r²SCAN+rVV10": [2.7, 4.3, 5.5], "optB88-vdW": [5.1, 6.3, 7.2], "RPBE": [4.7, 6.0, 6.9], "range": [2.4, 2.0, 1.7], "range_without_RPBE": [2.4, 2.0, 1.7]}}}, "in_rev-vdW-DF2": {"apart": {"Al(CH3)*": "Al to 5 Al and 1 Cu", "Al*": "Al to 5 Al and 1 Cu", "CH3*": "C to 1 Al"}, "along_the_path": {"before": {"eV_against_the_top_on_the_structures_mesh": -0.8, "parting_Al1–C2_Å": 1.98, "bonded": "Al to 5 Al and 1 Cu"}, "top": {"eV_against_the_top_on_the_structures_mesh": 0.0, "parting_Al1–C2_Å": 2.4, "bonded": "Al to 5 Al and 1 Cu; C to 1 Al"}, "after": {"eV_against_the_top_on_the_structures_mesh": -0.26, "parting_Al1–C2_Å": 3.61, "bonded": "Al to 5 Al and 1 Cu; C to 1 Al"}}, "at_the_top": {"bonds_to_the_slab_Å": {"Al1–Cu(s)": [2.56], "Al1–Al(s)": [2.65, 2.69, 2.75, 2.88, 3.1], "C2–Al(s)": [2.16]}, "own_bonds_Å": {"Al1–C2": 2.4, "C2–H3": 1.1, "C2–H4": 1.11, "C2–H5": 1.11}, "bader_charge_e": -0.3, "bader_charges_e": {"Al1": 0.49, "C2": -0.83, "H3": 0.01, "H4": 0.0, "H5": 0.02}, "work_function_eV": {"clean": 4.6, "with_it": 4.38}, "d_band_centre_of_the_bonded_atoms_when_clean_eV": -3.3, "largest_move_of_a_slab_atom_Å": 0.49, "wavenumbers_cm-1": "129i 134 152 173 206 215 350 472 646 1166 1366 1375 2860 2922 3009", "structure_Å": "Al1 0.00 0.00 0.86; C2 -1.53 1.50 1.91; H3 -2.15 0.74 2.40; H4 -0.65 1.73 2.54; H5 -2.11 2.45 1.96; Al(s) 0.25 0.29 -1.87; Al(s) 1.46 -2.23 -0.73; Al(s) -1.67 1.74 -0.23; Cu(s) 2.34 0.09 -0.18; Al(s) -1.89 -1.69 -0.04; Al(s) 1.28 2.40 -0.09"}}, "run_times": ["a search for a fragment's poses with the learned potential PET-MAD (77 atoms): 172 s on 16 vCPUs (AMD EPYC).", "a search for a step's saddles with the learned potential PET-MAD (77 atoms): 459 s on 16 vCPUs (Intel Xeon).", "rev-vdW-DF2 search for a saddle and its ends in our DFT code, with the learned potential PET-MAD choosing the steps (77 atoms): 1,965 s on 16 vCPUs (Intel Xeon).", "rev-vdW-DF2 relaxation of a slab in our DFT code (72 atoms): 53 s on 16 vCPUs (Intel Xeon).", "rev-vdW-DF2 single point on a slab in our DFT code, with a search for lower electronic states, 3 runs (72 to 77 atoms): 18 to 279 s each on 16 vCPUs (AMD EPYC, Intel Xeon).", "r²SCAN+rVV10 single point on a slab in our DFT code, with a search for lower electronic states, 2 runs (72 to 77 atoms): 152 to 372 s each on 16 vCPUs (Intel Xeon).", "optB88-vdW single point on a slab in our DFT code, with a search for lower electronic states, 2 runs (72 to 77 atoms): 28 to 119 s each on 16 vCPUs (AMD EPYC, Intel Xeon).", "RPBE single point on a slab in our DFT code, with a search for lower electronic states, 2 runs (72 to 77 atoms): 21 to 58 s each on 16 vCPUs (AMD EPYC).", "searches for saddles and their ends with a learned potential, and not DFT (77 atoms): 11 s on one shared H100.", "rev-vdW-DF2 force constants of an adsorbate by finite differences in our DFT code (77 atoms): 600 s on 16 vCPUs (Intel Xeon)."]}